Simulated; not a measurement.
{"step": "SiClCH3* → CH3* + SiCl*", "face": "Cu(111)", "about": "Part of a network of reactions for the thermal atomic layer deposition of Cu on itself. The slab was cut from the crystal at rev-vdW-DF2's lattice (a = 3.608 Å), and is 6.2 Å thick, with its lowest 50% of atoms held. In rev-vdW-DF2's tests of this slab with Cl, CO and an adatom, a finer k-mesh than the energies' moved an energy of adsorption by up to 0.02 eV (1.4%), a wider cell (where the site was the same) by 0.03 eV (2.2%), and more held layers by 0.04 eV (3.0%), where the percentages are of those energies' mean size.", "method": "Plane-wave PAW DFT in our DFT code. rev-vdW-DF2 made the structures and vibrations, from starts that learned potentials proposed, and r²SCAN+rVV10, optB88-vdW and RPBE are single points on those structures. optB88-vdW is close kin to rev-vdW-DF2, so their agreement shows little, and RPBE has no dispersion, so it binds large fragments too weakly. A star marks what is adsorbed. Each fragment is alone in its cell on a clean face, where a film that grows is crowded and rough. Energies are electronic, with no zero-point energy unless they say so. The slab is Cu64, with its lowest 32 atoms held, in a cell of 0.90 nm² by 22.5 Å, with a dipole correction. Its k-mesh is 2×2 shifted for structures and 4×4 shifted for energies, which are extrapolated from a Gaussian smearing of 0.2 eV. Each energy had a search for lower electronic states. rev-vdW-DF2's also tested for a magnet, and the other methods have spin only where it found one. Wavenumbers are with the slab held still, so by the reduced mass the stretch of a bond to one of its atoms is too low, by up to about half where that atom is much the lighter. Reactants and products are each at their lowest found, and apart, from runs that aren't among those timed here. Atoms count as bonded within 1.22 times the sum of their covalent radii plus 0.1 Å, and hollows of different stacking aren't told apart.", "search": "The learned potential PET-MAD began 18 scans and 40 guesses with the bonds half made, and refined the lowest, which it also tried at 24 other places. Another learned potential climbed from 32 copies of the lowest tops. DFT tried 1 of the lowest paths, and a lower one may exist. Moves between sites and conformers are taken to be faster than the step. One calculator jumped between all these structures, which is the likely cause of any warning on its trajectory's energy.", "known_errors": ["Against 15 barriers of small molecules on Ru, Rh, Ir and NiAl, derived from measurements (three are those of functionals that match molecular beams, one of them RPBE), the mean absolute error was 0.41 eV (46% of the mean size) in rev-vdW-DF2, 0.50 (55%) in r²SCAN+rVV10, 0.35 (39%) in optB88-vdW and 0.16 (18%) in RPBE. On average rev-vdW-DF2 put the 7 from the gas 0.56 eV (77%) too low, the 5 splittings on the surface 0.29 eV (31%) too low and the 3 recombinations 0.28 eV (22%) too high. In rev-vdW-DF2, 29 differences between them of over 0.2 eV (0.87 on average) were 58% off, and 86% had the right sign. So rev-vdW-DF2 missed our pass mark (0.2 eV and 25%, with differences under 50% off and 85% right in sign). RPBE met it. Trends between faces are barely tested. No measured case had a halogen, a precursor or a large ligand, or was on Mo or a silicide.", "A random 162 steps were searched again on PET-MAD alone, about three times as hard and from another seed. In rev-vdW-DF2 its top was over 0.1 eV lower (about 14% of a typical barrier) in 24, and that much higher in 11. Only 10 of the lower ones were converged saddles that lead to the products, and those were at most 0.5 eV lower.", "As a test of the program alone, VASP made r²SCAN+rVV10 single points on the same structures for 1099 steps of smaller fragments without spin. Its barriers differed from our DFT code's by a mean 0.004 eV (0.6% of their mean size), and by at most 0.03."], "outcome": "The top is a saddle that was converged on DFT's forces, with a negative curvature along its mode. DFT relaxations from its two sides gave the structures before and after it. Those could stop at 0.05 eV/Å, so either may be a shelf and no true minimum.", "top_above_the_reactants_eV": {"rev-vdW-DF2": 1.22, "r²SCAN+rVV10": 1.22, "optB88-vdW": 1.26, "RPBE": 1.32, "range": "0.10 eV, 8% of their mean size (0.04 eV without RPBE)"}, "reaction_energy_eV": {"rev-vdW-DF2": 0.83, "r²SCAN+rVV10": 0.69, "optB88-vdW": 0.91, "RPBE": 0.97, "range": "0.28 eV, 33% of their mean size (0.22 eV without RPBE)", "signs": "agree"}, "rates": {"about": "By transition-state theory, at kT/h over the highest in free energy of the top and the two sides, with no tunnelling, diffusion or count of equivalent paths. Where two fragments meet, a constant is per site, and is to be multiplied by both coverages. The adsorbate's atoms vibrate harmonically on a rigid slab, with imaginary modes and those under 50 cm⁻¹ raised to that, which understates the entropy of what is loosely bound.", "°C": [200, 300, 400], "forward": {"rev-vdW-DF2_zero_point_change_to_the_top_eV": -0.03, "rev-vdW-DF2_prefactor_over_the_top_at_300_°C_per_s": "1.4e+12", "log10_rate_constant_per_s": {"rev-vdW-DF2": [-0.6, 1.7, 3.3], "r²SCAN+rVV10": [-0.5, 1.7, 3.3], "optB88-vdW": [-1.0, 1.3, 3.0], "RPBE": [-1.6, 0.8, 2.5], "range": [1.1, 0.9, 0.8], "range_without_RPBE": [0.5, 0.4, 0.3]}}, "backward": {"rev-vdW-DF2_zero_point_change_to_the_top_eV": 0.02, "rev-vdW-DF2_prefactor_over_the_top_at_300_°C_per_s": "4.3e+12", "log10_rate_constant_per_s": {"rev-vdW-DF2": [8.2, 9.0, 9.6], "r²SCAN+rVV10": [6.8, 7.8, 8.5], "optB88-vdW": [8.8, 9.4, 9.9], "RPBE": [8.6, 9.4, 9.8], "range": [2.0, 1.6, 1.4], "range_without_RPBE": [2.0, 1.6, 1.4]}}}, "in_rev-vdW-DF2": {"apart": {"SiClCH3*": "Si to 3 Cu", "CH3*": "C to 3 Cu", "SiCl*": "Si to 3 Cu"}, "along_the_path": {"before": {"eV_against_the_top_on_the_structures_mesh": -1.19, "parting_C1–Si5_Å": 1.88, "bonded": "Si to 3 Cu"}, "top": {"eV_against_the_top_on_the_structures_mesh": 0.0, "parting_C1–Si5_Å": 2.67, "bonded": "C to 1 Cu; Si to 3 Cu"}, "after": {"eV_against_the_top_on_the_structures_mesh": -0.35, "parting_C1–Si5_Å": 4.0, "bonded": "C to 3 Cu; Si to 3 Cu"}}, "at_the_top": {"bonds_to_the_slab_Å": {"C1–Cu(s)": [2.08], "Si5–Cu(s)": [2.23, 2.23, 2.33]}, "own_bonds_Å": {"C1–H2": 1.1, "C1–H3": 1.1, "C1–H4": 1.1, "Si5–Cl6": 2.07}, "bader_charge_e": 0.09, "bader_charges_e": {"C1": -0.28, "H2": 0.02, "H3": 0.01, "H4": 0.02, "Si5": 1.04, "Cl6": -0.72}, "work_function_eV": {"clean": 5.02, "with_it": 4.9}, "d_band_centre_of_the_bonded_atoms_when_clean_eV": -2.44, "largest_move_of_a_slab_atom_Å": 0.36, "wavenumbers_cm-1": "139i 45 65 79 160 182 209 219 363 556 613 679 1125 1382 1392 2908 3002 3060", "structure_Å": "C1 0.00 0.00 2.34; H2 0.73 -0.59 2.91; H3 -0.90 -0.62 2.21; H4 -0.28 0.91 2.89; Si5 2.20 1.36 1.64; Cl6 2.54 1.58 3.66; Cu(s) 0.52 0.37 0.36; Cu(s) 1.79 2.76 -0.05; Cu(s) 3.21 0.30 -0.04"}}, "run_times": ["a search for a fragment's poses with the learned potential PET-MAD (70 atoms): 436 s on 16 vCPUs (AMD EPYC).", "a search for a step's saddles with the learned potential PET-MAD (70 atoms): 439 s on 16 vCPUs (Intel Xeon).", "rev-vdW-DF2 search for a saddle and its ends in our DFT code, with the learned potential PET-MAD choosing the steps (70 atoms): 679 s on 16 vCPUs (Intel Xeon).", "rev-vdW-DF2 relaxation of a slab in our DFT code (64 atoms): 33 s on 16 vCPUs (AMD EPYC).", "rev-vdW-DF2 single point on a slab in our DFT code, with a search for lower electronic states, 3 runs (64 to 70 atoms): 61 to 1,135 s each on 16 vCPUs (AMD EPYC, Intel Xeon).", "r²SCAN+rVV10 single point on a slab in our DFT code, with a search for lower electronic states, 2 runs (64 to 70 atoms): 156 to 366 s each on 16 vCPUs (AMD EPYC, Intel Xeon).", "optB88-vdW single point on a slab in our DFT code, with a search for lower electronic states, 2 runs (64 to 70 atoms): 51 to 69 s each on 16 vCPUs (AMD EPYC).", "RPBE single point on a slab in our DFT code, with a search for lower electronic states, 2 runs (64 to 70 atoms): 42 to 58 s each on 16 vCPUs (AMD EPYC).", "searches for saddles and their ends with a learned potential, and not DFT (70 atoms): 21 s on one shared H100.", "rev-vdW-DF2 force constants of an adsorbate by finite differences in our DFT code (70 atoms): 603 s on 16 vCPUs (AMD EPYC)."]}